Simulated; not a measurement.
{"formula": "CsNaSnBr6", "space_group": "P312", "property": "electric field gradients and quadrupole couplings", "method": {"name": "r²SCAN+rVV10", "program": "dft", "known_error": "In our tests on 74 crystals, 83 quadrupole couplings of various elements lay typically 10% from the measured ones, and within 25% four times in five, though small ones can be far off."}, "notes": ["The gradients are for atoms at rest. Vzz is the tensor's principal value of largest size. A coupling is the size of eQVzz/h, for the isotope's tabulated quadrupole moment Q (Stone, IAEA, INDC(NDS)-0833, 2021).", "Spin–orbit coupling is left out, which can move the gradients at and beside Sn. In our tests it moved some heavy elements' by next to nothing, and Bi's in Bi₂Se₃ by over half.", "The remaining notes are on the crystal's structure and ground state.", "The gap of a halide in r²SCAN+rVV10 is typically 25 to 35% too narrow, by our tests."], "structure": {"cell": {"a": 7.201, "c": 7.885}, "sites": [["Cs", "1a", 0, 0, 0], ["Na", "1d", "1/3", "2/3", 0.5], ["Sn", "1f", "2/3", "1/3", 0.5], ["Br", "6l", 0.378, 0.03, 0.694]], "relaxed_in": "r²SCAN+rVV10", "starting_structure": "a calculated one from the Alexandria database"}, "values": {"sites": {"Cs": {"Vzz_1e21_V_per_m2": -4.97, "asymmetry": 0.0, "isotope": "133Cs", "quadrupole_coupling_size_MHz": 0.412, "highest_NQR_line_MHz": 0.088}, "Na": {"Vzz_1e21_V_per_m2": 0.26, "asymmetry": 0.0, "isotope": "23Na", "quadrupole_coupling_size_MHz": 0.658, "highest_NQR_line_MHz": 0.329}, "Sn": {"Vzz_1e21_V_per_m2": -0.45, "asymmetry": 0.0}, "Br": {"Vzz_1e21_V_per_m2": 38.8, "asymmetry": 0.14, "Vzz_axis": "towards a neighbouring Sn", "isotope": "79Br", "quadrupole_coupling_size_MHz": 290, "highest_NQR_line_MHz": 145}}}, "ground_state": {"method": "r²SCAN+rVV10", "program": "dft", "energy_above_hull_meV_per_atom": 78, "magnetic_order": "none"}, "notes_on_the_results": {"notes": ["Among the atoms of Br, Vzz lies along 6 different directions.", "By Löwdin's projections, Br's p orbital along the axis of Vzz holds 1.56 electrons, and the two across it 1.93 each on average. These counts move charge from anions to cations, so they compare only between sites with like neighbours, and to about 0.03 electron. In our tests such counts followed large changes of a gradient, but not always those of about 10%."]}, "run_times": {"this_property": ["r²SCAN+rVV10 single point with electric field gradients (9 atoms, 5×5×5 k-mesh): 27 s on 4 vCPUs (Intel Xeon).", "r²SCAN+rVV10 single point (9 atoms, 5×5×5 k-mesh): 38 s on 4 vCPUs (Intel Xeon).", "Together these used 4.3 vCPU-minutes."]}}